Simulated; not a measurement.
{"formula": "SbTe", "space_group": "Imm2", "property": "band gap", "method": {"name": "HSE06, without phonons or spin–orbit coupling, but for the values that name the coupling", "program": "dft", "known_error": "In our tests HSE06 closed several narrow gaps, of up to 0.3 eV, and an optical one of 0.75 eV. A zero can also be false where the real crystal has a lower symmetry."}, "notes": ["The calculation keeps the crystal's symmetry, so it could miss a gap that needs orbitals or charges to order, or atoms to pair."], "caution": "The crystal's structure or ground state is in some doubt; see the notes after the results.", "values": {"band_gap_eV": 0.0, "band_gap_with_spin_orbit_eV": 0.0}, "structure": {"cell": {"a": 4.187, "b": 15.042, "c": 4.277}, "sites": [["Sb", "4d", 0, 0.0975, 0], ["Te", "4d", 0, 0.3601, 0.0517]], "relaxed_in": "r²SCAN+rVV10", "starting_structure": "a calculated one from the Alexandria database"}, "ground_state": {"method": "r²SCAN+rVV10", "program": "dft", "energy_above_hull_meV_per_atom": 72, "band_gap_eV": 0.0, "band_gap_with_spin_orbit_eV": 0.0, "magnetic_order": "none"}, "notes_on_the_results": {"notes": ["The bands touch, cross or nearly do, so any gap is under 0.05 eV.", "The band edges aren't followed once the gap has closed, so how far the bands overlap or have crossed is unknown.", "When HSE06 is made self-consistent with spin–orbit coupling, any gap is still under 0.05 eV.", "The remaining notes are on the crystal's structure and ground state.", "Another structure of this formula, one from the Materials Project in space group P-3m1, lies 69 meV per atom below the crystal.", "The ground state's bands, in r²SCAN+rVV10, touch or overlap only slightly, and that functional can close a real gap."]}, "run_times": {"this_property": ["HSE06 single point with band energies (4 atoms, 147 k-points, bands at 10 k-points): 24 s on 16 vCPUs (AMD EPYC).", "HSE06+SOC single point with band energies (4 atoms, 147 k-points, bands at 4 k-points): 3.0 min on 16 vCPUs (AMD EPYC).", "Together these used 54 vCPU-minutes."]}}